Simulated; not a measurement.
{"formula": "Zr2Au6In", "space_group": "C2/m", "property": "Mössbauer parameters", "of": {"nucleus": "197Au"}, "method": {"name": "r²SCAN", "program": "dft", "known_error": "Those of linear gold(I) were 11 to 38% too small, and those of square-planar gold(III) up to 1.9 mm/s off, most of all where the measured one is near zero."}, "notes": ["Spin–orbit coupling is left out, which can move the gradients at and beside Au and In. In our tests it moved some heavy elements' by next to nothing, and Bi's in Bi₂Se₃ by over half.", "The line was fitted to shifts from −1.47 to +2.45 mm/s, so one outside that range may be further off."], "values": {"sites": {"Au1": {"isomer_shift_mm_per_s": null, "quadrupole_splitting_mm_per_s": 1.08, "Vzz_1e21_V_per_m2": 9.83, "asymmetry": 0.47, "Vzz_axis": "along b"}, "Au2": {"isomer_shift_mm_per_s": null, "quadrupole_splitting_mm_per_s": -1.16, "Vzz_1e21_V_per_m2": -10.1, "asymmetry": 0.73, "Vzz_axis": "at 20° to its shortest bond (to Au)"}}}, "structure": {"cell": {"a": 5.048, "b": 15.398, "c": 5.014, "beta": 119.56}, "sites": [["Zr", "4g", 0, 0.1623, 0], ["Au", "4i", 0.3365, 0, 0.1717], ["Au", "8j", 0.1631, 0.3316, 0.3297], ["In", "2c", 0, 0, 0.5]], "relaxed_in": "r²SCAN", "starting_structure": "a calculated one from the Alexandria database"}, "ground_state": {"method": "r²SCAN", "program": "dft", "energy_above_hull_meV_per_atom": 32, "magnetic_order": "none"}, "notes_on_the_results": {"notes": ["The parameters are for atoms at rest. Velocities are for the γ ray of 77.3 keV. The splitting has the sign of eQVzz, for the ground level's tabulated quadrupole moment Q of +547 mb (Stone, IAEA, INDC(NDS)-0833, 2021). A site's number counts its element's sites in the structure's order.", "At Au1 the isomer shift comes out as +2.90 mm/s.", "At Au2 the isomer shift comes out as +3.68 mm/s.", "By Löwdin's projections in the DFT code, Au1's d orbitals hold 9.65 electrons, and dxy + dx²−y² − (dxz + dyz)/2 − dz² is +0.02, with z along the axis of Vzz; Au2's d orbitals hold 9.60 electrons, and dxy + dx²−y² − (dxz + dyz)/2 − dz² is +0.04, with z along the axis of Vzz. These counts move charge from anions to cations, so they compare only between sites with like neighbours, and to about 0.03 electron. A positive imbalance makes Vzz more positive, but uneven p orbitals, which aren't counted, often outweigh it.", "The isomer shift is against a source in Pt, from the density at the nucleus by a straight line that is fitted to the measured shifts of 12 sites. It misses those by nearly a fifth of their range, so the shift isn't given as a value."]}, "run_times": {"this_property": ["r²SCAN single point with electric field gradients (9 atoms, 2,816 k-points): 51 s on 16 vCPUs (Intel Xeon).", "r²SCAN single point with electric field gradients on a coarser k-mesh as a check (9 atoms, 1,404 k-points): 24 s on 16 vCPUs (Intel Xeon).", "r²SCAN single point (9 atoms, 600 k-points): 19 s on 16 vCPUs (AMD EPYC).", "Together these used 25 vCPU-minutes."]}}